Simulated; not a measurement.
{"formula": "BaMn2P2", "space_group": "I4/mmm", "property": "altermagnetism and spin splitting", "method": {"name": "r²SCAN", "program": "dft", "known_error": "Its classing of a given order agreed with a second analysis for all 137 antiferromagnets in our tests, so it is as sure as the calculated order and structure."}, "notes": ["In the calculated order, spins are opposed in all of the Mn–Mn pairs at 2.85 Å and in none at 4.04 Å. The real crystal's pattern can be another.", "The remaining notes are on the crystal's structure and ground state.", "r²SCAN can choose the wrong magnetic order, or give one to a crystal that really has none."], "caution": "The crystal's structure or ground state is in some doubt; see the notes after the results.", "structure": {"cell": {"a": 4.036, "c": 13.072}, "sites": [["Ba", "2a", 0, 0, 0], ["Mn", "4d", 0, 0.5, 0.25], ["P", "4e", 0, 0, 0.3545]], "relaxed_in": "r²SCAN", "starting_structure": "a calculated one from the Materials Project"}, "values": {"is_altermagnet": false, "largest_spin_moment_within_a_sphere_μB": 3.7}, "measured": ["Measured: ordered moment 4.2 μB (ThCr2Si2-type tetragonal, powder, for Mn, neutron diffraction)."], "ground_state": {"method": "r²SCAN", "program": "dft", "energy_above_hull_meV_per_atom": 0, "magnetic_order": "antiferromagnetic"}, "notes_on_the_results": {"notes": ["It isn't an altermagnet, since an inversion takes one spin's atoms to the other's, which makes the two spins' bands the same at every k-point. None of the orders that were searched is one.", "The remaining notes are on the crystal's structure and ground state.", "Without a U, the gap in r²SCAN of a compound with moments on an open d shell can be several times too narrow."]}}